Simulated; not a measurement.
{"formula": "ScWB2", "space_group": "P2/c", "property": "orbital make-up of the electronic states", "method": {"name": "r²SCAN, with Löwdin's projections of the states", "program": "our DFT code", "known_error": "In our tests on 61 crystals, our DFT code and VASP agreed within 0.05 eV on a centre and 1 point on a share nine times in ten, but another choice of orbitals often changes a share by 10 to 60% of itself, and typically moves a centre by 0.1 eV, or by 0.3 for an early metal's d and 0.7 for a metal's p."}, "notes": ["Our DFT code projects the states on free atoms' orbitals, made orthogonal by Löwdin's method, and our own script averages over energy, so counts and shares are approximate.", "A shell's centre is the mean energy of the middle 80% of its filled states, over all its element's atoms, and its marks are the means around their 10% and 90% points. Its count includes its share of the bonds, so a formally empty shell has one too.", "Energies are from the Fermi level, and states are counted down to −17 eV. A shell may have gaps between its marks, so its centre is a mean and needn't be a level. Weight in a distant band can pull a mark far out, and the centre too.", "Densities of states are of both spins, and are converged to about 5%, except beside narrow peaks and in dips. Those at the Fermi level are averaged over about 0.1 eV, so beside a steep edge they take in its tail.", "The rest of the states lies in shells that aren't named, such as most elements' outer s, or in no orbital, as between the atoms. Most metals' empty p shells aren't projected on, so their neighbours' counts and shares take in part of that weight.", "The d shell of Sc is wide enough to take in part of the neighbours' states, so its weight in the filled states and at the Fermi level can be too high.", "These states are calculated without spin–orbit coupling, which would split W 5d."], "structure": {"cell": {"a": 4.501, "b": 4.56, "c": 9.003, "beta": 104.38}, "sites": [["Sc", "4g", 0.1996, 0.1268, 0.1482], ["W", "4g", 0.3054, 0.3769, 0.8579], ["B", "4g", 0.1568, 0.3708, 0.5601], ["B", "4g", 0.3474, 0.1326, 0.4484]], "relaxed_in": "r²SCAN", "starting_structure": "a calculated one from the Alexandria database"}, "values": {"filled_shells": {"Sc 3d": {"electrons_per_atom": 2.0, "centre_eV": -2.53, "lower_mark_eV": -7.2, "upper_mark_eV": -0.6}, "W 5d": {"electrons_per_atom": 4.8, "centre_eV": -2.88, "lower_mark_eV": -6.7, "upper_mark_eV": -0.8}, "B 2p": {"electrons_per_atom": 2.6, "centre_eV": -4.0, "lower_mark_eV": -8.2, "upper_mark_eV": -1.5}}, "states_at_the_fermi_level_per_eV_per_atom": 0.3, "mean_states_per_eV_per_atom_in_ranges_from_the_fermi_level": {"−1.5 to 0 eV": 0.4, "−0.3 to 0 eV": 0.29, "0 to 0.3 eV": 0.28, "0 to 1.5 eV": 0.29}, "shares_at_the_fermi_level_percent": {"W 5d": 51, "Sc 3d": 31, "B 2p": 13, "the rest": 5}, "states_at_the_fermi_level_per_eV_per_atom_of_its_element": {"Sc 3d": 0.37, "W 5d": 0.62, "B 2p": 0.078}}, "ground_state": {"method": "r²SCAN", "program": "our DFT code", "energy_above_hull_meV_per_atom": 103, "magnetic_order": "none"}, "notes_on_the_results": {"notes": ["Within 1.5 eV of the Fermi level the density of states, per eV and atom and averaged over about 0.1 eV, is highest (0.71) at −1.30 eV. Within 1.5 eV of the Fermi level it is lowest (0.21) at +0.45 eV."]}, "run_times": {"this_property": ["Our DFT code, r²SCAN single point with density of states (16 atoms, 256 k-points, 1,800-point k-mesh for the density of states): 36 s on 16 vCPUs (AMD EPYC)."]}}